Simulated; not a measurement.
{"formula": "Cr5Ge3", "space_group": "I4/mcm", "property": "relaxed structure and ground state", "method": {"name": "HSEsol", "program": "dft", "in_general": "The crystal is relaxed with density functional theory in a plane-wave PAW code, using HSEsol, a hybrid of PBEsol with a quarter of exact exchange at short range, with spin. DFT starts from a learned potential's guess (PET-MAD or PET-OMat) where that lies near the starting structure, and from the starting structure too where the guess goes far. A few collinear magnetic orders are tried wherever a moment survives, and the relaxation keeps the starting symmetry unless such an order lowers it. All this is at 0 K, for perfectly ordered crystals, without zero-point energy, spin–orbit coupling, a Hubbard U or long-range dispersion forces. Here r²SCAN relaxes each crystal first and searches its magnetic orders. HSEsol then relaxes it again on a coarser k-mesh, and its energy is corrected to the usual mesh by the change that r²SCAN shows between the two. In HSE06, where we tested it, that leaves an error of about 2 meV per atom in an insulator, and up to 20 in a metal. Where both functionals give a crystal no moments and a gap of over 0.15 eV, and r²SCAN shows that the coarser mesh displaces its structure, that is corrected in the same way.", "caveats": ["In a magnetic alloy or element, HSEsol has several states of the d orbitals, and one of lower symmetry may lie below this one. In our tests in HSE06 one did in four of eight such metals, by 0.04 to 0.21 eV per atom.", "HSEsol keeps HSE06's screening length, which HSE06's authors chose partly by its agreement with 13 solids' measured band gaps."]}, "notes": ["In a magnetic alloy or element, HSEsol has several states of the d orbitals, and one of lower symmetry may lie below this one. In our tests in HSE06 one did in four of eight such metals, by 0.04 to 0.21 eV per atom.", "HSEsol began from r²SCAN's result, and ran on a coarser k-mesh. Its energy is corrected to the usual mesh by the change that r²SCAN shows between the two, which in a metal leaves it uncertain by 5 to 20 meV per atom."], "caution": "Some of these results are doubtful; see the notes after them.", "values": {"volume_Å3_per_atom": 15.1, "density_g_per_cm3": 6.57, "formation_energy_eV_per_atom": -0.065, "band_gap_eV": 0.0, "magnetic_order": "antiferromagnetic", "net_spin_moment_μB_per_formula_unit": 0.0, "largest_atomic_spin_moment_μB": 3.46}, "structure": {"cell": {"a": 9.904, "c": 4.925}, "sites": [["Cr", "4b", 0, 0.5, 0.25], ["Cr", "16k", 0.0768, 0.2311, 0], ["Ge", "4a", 0, 0, 0.25], ["Ge", "8h", 0.1676, 0.6676, 0]], "relaxed_in": "HSEsol", "starting_structure": "a calculated one from the Materials Project", "before_relaxation": {"space_group": "I4/mcm", "cell": {"a": 9.321, "c": 4.717}, "sites": [["Cr", "4b", 0, 0.5, 0.25], ["Cr", "16k", 0.0782, 0.2351, 0], ["Ge", "4a", 0, 0, 0.25], ["Ge", "8h", 0.1666, 0.6666, 0]]}}, "notes_on_the_results": {"notes": ["Relaxed Cr₅Ge₃: space group I4/mcm, 16 atoms in the primitive cell, 15.10 Å³ per atom, 6.57 g/cm³", "Neighbours: Cr1 has 10 Cr (2 at 2.46 and 8 at 3.03 Å) and 4 Ge at 2.65 Å. Cr2 has 6 Ge at 2.61 to 2.81 Å and 5 Cr (1 at 2.69, 2 at 2.89 and 2 at 3.03 Å). Ge1 has 2 Ge at 2.46 Å and 8 Cr at 2.71 Å. Ge2 has 10 Cr at 2.61 to 2.81 Å.", "Formation energy: −0.065 eV per atom, from antiferromagnetic bcc Cr (space group Im-3m) and Ge (space group Fd-3m).", "Magnetism: antiferromagnetic, with no net moment. Spins are opposed in all of the Cr1–Cr1 pairs at 2.46 Å and in all of the Cr2–Cr2 pairs at 2.69 Å. The moments within atomic spheres, whose radii are about 0.4 of each atom's shortest bond and so grow with it, are Cr1 ±3.34, Cr2 ±3.46 μB. This order is the lowest that a search in r²SCAN found from 83 collinear starts.", "This order shifts atoms by up to 0.07 Å, which is averaged out in the structure above.", "r²SCAN had relaxed the crystal to 14.71 Å³ per atom.", "Band gap (HSEsol): none, so it is a metal."]}, "run_times": {"this_calculation": ["r²SCAN single point (16 atoms, 45 k-points, spin-polarised): 3.7 min on 4 vCPUs (Intel Xeon).", "r²SCAN single point, 3 runs (spin-polarised, light settings): from 3.0 min (16 atoms, 160 k-points) to 15 min (32 atoms, 80 k-points) on 16 vCPUs, summing to 22 min.", "r²SCAN relaxation, 11 runs (spin-polarised): from 13 s (16 atoms, 160 k-points, 2 steps) to 3.1 min (32 atoms, 75 k-points, 9 steps) on 16 vCPUs (AMD EPYC), summing to 13 min.", "r²SCAN single point, 10 runs (16 atoms, spin-polarised): from 18 s to 71 s (both of those: 160 k-points, light settings) on 4 vCPUs, summing to 5.6 min.", "r²SCAN single point, 78 runs (spin-polarised): from 8 s (16 atoms, 160 k-points, light settings) to 1.7 min (32 atoms, 216 k-points) on 16 vCPUs, summing to 33 min.", "r²SCAN single point, with its SCF unconverged, 2 runs (16 atoms, spin-polarised, light settings): 2.4 min (160 k-points) and 4.3 min (192 k-points) on 4 vCPUs (AMD EPYC).", "HSEsol single point, 2 runs (16 atoms, 45 k-points, spin-polarised): 4.6 to 6.5 min each on 16 vCPUs (Intel Xeon).", "HSEsol relaxation (16 atoms, 45 k-points, spin-polarised, 5 steps): 9.7 min on 16 vCPUs (AMD EPYC).", "Together these used 25 vCPU-hours."]}}